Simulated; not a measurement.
{"formula": "Hg6Ge2O7", "space_group": "C2/m", "property": "Bader charges", "method": {"name": "r²SCAN, with Bader's analysis of the density", "program": "our DFT code", "known_error": "In our tests on over 100 crystals, our DFT code's and VASP's mean charges of an element differed by 0.01 e in the median, and by about 0.3 e at most, in perchlorates, where our DFT code's match a calculation with all the electrons."}, "notes": ["Sites are numbered by element in the order of the structure's list, and are given only where an element's atoms differ by 0.05 e or more.", "A Bader charge is not an oxidation state: in a salt it's usually smaller, and in an alloy it also counts how the atoms share the space.", "Our own script averages the atoms' charges, and gives any maximum of the density on a bond between two like atoms of a non-metal or metalloid to those atoms.", "The values leave out spin–orbit coupling.", "The remaining notes are on the crystal's structure and ground state.", "The gap in r²SCAN is typically 20 to 30% too narrow, by our tests."], "values": {"mean_charges_e": {"Hg": 0.58, "Ge": 2.47, "O": -1.2}, "charges_of_unlike_sites_e": {"O1": -1.36, "O2": -1.16, "O3": -1.18}, "mean_basin_volumes_Å3": {"Hg": 25.7, "Ge": 7.8, "O": 14.6}}, "structure": {"cell": {"a": 12.056, "b": 7.873, "c": 6.137, "beta": 111}, "sites": [["Hg", "4i", 0.3867, 0, 0.9416], ["Hg", "8j", 0.1138, 0.2555, 0.578], ["Ge", "4i", 0.1535, 0, 0.1026], ["O", "2a", 0, 0, 0], ["O", "4i", 0.1993, 0, 0.859], ["O", "8j", 0.1997, 0.1848, 0.2695]], "relaxed_in": "r²SCAN", "starting_structure": "a calculated one from the Open Quantum Materials Database"}, "ground_state": {"method": "r²SCAN", "program": "our DFT code", "energy_above_hull_meV_per_atom": 0, "magnetic_order": "none"}, "run_times": {"this_property": ["Our DFT code, r²SCAN single point with Bader charges (15 atoms, 144 k-points): 24 s on 16 vCPUs (Intel Xeon)."]}}